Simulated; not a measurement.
{"formula": "Fe4N", "space_group": "Pm-3m", "property": "relaxed structure and ground state", "method": {"name": "r²SCANh", "program": "dft", "in_general": "The crystal is relaxed with density functional theory in a plane-wave PAW code, using r²SCANh, a hybrid of r²SCAN with a tenth of exact exchange, with spin. DFT starts from a learned potential's guess (PET-MAD or PET-OMat) where that lies near the starting structure, and from the starting structure too where the guess goes far. A few collinear magnetic orders are tried wherever a moment survives, and the relaxation keeps the starting symmetry unless such an order lowers it. All this is at 0 K, for perfectly ordered crystals, without zero-point energy, spin–orbit coupling, a Hubbard U or long-range dispersion forces. Here r²SCAN relaxes each crystal first and searches its magnetic orders. r²SCANh then relaxes it again on a coarser k-mesh, and its energy is corrected to the usual mesh by the change that r²SCAN shows between the two. That leaves an error of about 2 meV per atom in an insulator, and up to 20 in a metal. Where both functionals give a crystal no moments and a gap of over 0.15 eV, and r²SCAN shows that the coarser mesh displaces its structure, that is corrected in the same way.", "caveats": ["This is the accepted structure, with N in an octahedron of Fe. It has also been described in P-43m."]}, "notes": ["r²SCANh began from r²SCAN's result, and ran on a coarser k-mesh. Its energy is corrected to the usual mesh by the change that r²SCAN shows between the two, which in a metal leaves it uncertain by 5 to 20 meV per atom."], "caution": "Some of these results are doubtful; see the notes after them.", "structure": {"cell": {"a": 3.801}, "sites": [["Fe", "1a", 0, 0, 0], ["Fe", "3c", 0, 0.5, 0.5], ["N", "1b", 0.5, 0.5, 0.5]], "relaxed_in": "r²SCANh", "starting_structure": "a calculated one from the Alexandria database", "before_relaxation": {"space_group": "Pm-3m", "cell": {"a": 3.793}, "sites": [["Fe", "1a", 0, 0, 0], ["Fe", "3c", 0, 0.5, 0.5], ["N", "1b", 0.5, 0.5, 0.5]]}}, "values": {"volume_Å3_per_atom": 10.99, "density_g_per_cm3": 7.18, "formation_energy_eV_per_atom": -0.035, "band_gap_eV": 0.0, "magnetic_order": "ferromagnetic", "net_spin_moment_μB_per_formula_unit": 11.26, "largest_atomic_spin_moment_μB": 3.21}, "notes_on_the_results": {"notes": ["Relaxed Fe₄N: space group Pm-3m, 5 atoms in the primitive cell, 10.99 Å³ per atom, 7.18 g/cm³", "Neighbours: Fe1 has 12 Fe at 2.69 Å [cuboctahedron]. Fe2 has 2 N at 1.90 Å (180° apart) and 12 Fe at 2.69 Å. N has 6 Fe at 1.90 Å [NFe₆ octahedron].", "Formation energy: −0.035 eV per atom, from ferromagnetic bcc Fe (space group Im-3m) and N₂ molecules.", "Magnetism: ferromagnetic, with a net moment of 11.26 μB per formula unit (μ₀M = 2.388 T). The pairs that N bridges at over 140° are Fe–N–Fe at 3.80 Å (180°). The moments within atomic spheres, whose radii are about 0.4 of each atom's shortest bond and so grow with it, are Fe1 3.21, Fe2 2.69, N 0.05 μB. r²SCAN searched the magnetic orders from 11 collinear starts, and its best with opposed spins was then relaxed in r²SCANh too. In r²SCANh that lies 216 meV per Fe above parallel spins, give or take 25 on these k-meshes. In r²SCAN itself, the best order with opposed spins lies 272 meV per Fe above parallel spins.", "A second start, from d or f orbitals that a U had ordered, didn't converge. So a lower state with a gap may have been missed, which can lie 0.1 eV per atom or more below this one.", "r²SCAN had relaxed the crystal to 10.90 Å³ per atom.", "Band gap (r²SCANh): none, so it is a metal. The run keeps the crystal's symmetry, so it would miss a gap that needs orbitals or charges to order."], "on_the_method": {"caveats": ["A second start, from d or f orbitals that a U had ordered, didn't converge. So a lower state with a gap may have been missed, which can lie 0.1 eV per atom or more below this one."]}}, "run_times": {"this_calculation": ["The learned potential PET-OMat, first guess at the structure, which DFT may not use (5 atoms): 9 s on 4 vCPUs (AMD EPYC).", "r²SCAN single point, 18 runs: from 3 s (5 atoms, 9×9×9 k-mesh, light settings) to 36 s (10 atoms, 7×7×7 k-mesh, spin-polarised, light settings) on 4 vCPUs, summing to 3.4 min.", "r²SCAN single point, 2 runs (spin-polarised): 13 s (20 atoms, 256 k-points, light settings) and 29 s (5 atoms, 1,458 k-points) on 16 vCPUs (Intel Xeon).", "r²SCAN relaxation, 2 runs (5 atoms, 686 k-points, spin-polarised): 7 s (5 steps) and 15 s (6 steps) on 4 vCPUs (AMD EPYC).", "r²SCAN relaxation (10 atoms, 384 k-points, spin-polarised, 7 steps): 16 s on 16 vCPUs (AMD EPYC).", "r²SCAN single point, 3 runs (5 atoms, spin-polarised): from 10 s to 52 s (both of those: 9×9×9 k-mesh, light settings) on 4 vCPUs, summing to 87 s.", "r²SCAN relaxation (5 atoms, 686 k-points, spin-polarised, 8 steps): 81 s on 4 vCPUs (AMD EPYC).", "r²SCANh single point, 3 runs (5 atoms, 256 k-points, spin-polarised): 70 s to 11 min each on 16 vCPUs, summing to 13 min.", "PBEsol+U single point, 4 runs (5 atoms, 54 k-points, spin-polarised): 16 s to 2.5 min each on 4 vCPUs, summing to 4.0 min.", "PBEsol+U search for the lowest filling of the orbitals, 2 runs (5 atoms, 54 k-points, spin-polarised, light settings): 41 s to 2.0 min each on 4 vCPUs (AMD EPYC).", "r²SCANh single point, with its SCF unconverged, 2 runs (5 atoms, 256 k-points, spin-polarised): 65 s to 2.3 min each on 16 vCPUs.", "PBEsol+U single point (5 atoms, 54 k-points, spin-polarised): 16 s on 4 vCPUs (Intel Xeon).", "r²SCANh relaxation, 2 runs (5 atoms, 256 k-points, spin-polarised): 4.2 min (7 steps) and 50 min (13 steps) on 16 vCPUs.", "Together these used 20 vCPU-hours."]}}